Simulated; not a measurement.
{"formula": "LaPd3Ga2", "space_group": "P6/mmm", "property": "Bader charges", "method": {"name": "r²SCAN, with Bader's analysis of the density", "program": "our DFT code", "known_error": "In our tests on over 100 crystals, our DFT code's and VASP's mean charges of an element differed by 0.01 e in the median, and by about 0.3 e at most, in perchlorates, where our DFT code's match a calculation with all the electrons."}, "notes": ["A Bader charge is not an oxidation state: in a salt it's usually smaller, and in an alloy it also counts how the atoms share the space.", "Our own script averages the atoms' charges, and gives any maximum of the density on a bond between two like atoms of a non-metal or metalloid to those atoms.", "Electrons between the atoms, as in an electride, count as an atom's unless the density has a maximum there."], "structure": {"cell": {"a": 5.629, "c": 3.999}, "sites": [["La", "1a", 0, 0, 0], ["Pd", "3g", 0.5, 0, 0.5], ["Ga", "2c", "1/3", "2/3", 0]], "relaxed_in": "r²SCAN", "starting_structure": "a calculated one from the Alexandria database"}, "values": {"mean_charges_e": {"La": 1.59, "Pd": -0.71, "Ga": 0.27}, "mean_basin_volumes_Å3": {"La": 22.2, "Pd": 19.7, "Ga": 14.2}}, "ground_state": {"method": "r²SCAN", "program": "our DFT code", "energy_above_hull_meV_per_atom": 9, "magnetic_order": "none"}, "run_times": {"this_property": ["Our DFT code, r²SCAN single point with Bader charges (6 atoms, 1,053 k-points): 18 s on 4 vCPUs (AMD EPYC)."]}}